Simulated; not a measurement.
{"formula": "Ca3MoN4", "space_group": "Pmn2_1", "property": "dielectric response", "method": {"name": "r²SCAN perturbation theory, at 0 K", "program": "dft", "known_error": "In our tests against measurements, in r²SCAN, electronic permittivities under 5, in transition metals' compounds, were typically 10% off (4 crystals), and static ones under 20 were 4% off (85, mostly measured at room temperature)."}, "notes": ["The indices and the reflectance, at normal incidence, hold well below the gap and above the vibrations, and the polarisability is by Clausius and Mossotti's relation. A single permittivity is a mean over directions, and the single index and the reflectance follow from the mean electronic permittivity. The principal indices are listed lowest first, and the birefringence is their spread.", "Tensors have x along a and y in the plane of a and b, and a Born tensor is that of the atom at its site's listed position, with a row for each direction of the field. An element's sites are numbered in the structure's order.", "The listed frequencies are harmonic, at Γ and transverse, with each degenerate set given once. Stability away from Γ wasn't calculated.", "The static permittivity is for a cell that keeps its shape, so it leaves out any part from a piezoelectric strain.", "The remaining notes are on the crystal's structure and ground state.", "The gap in r²SCAN is typically 20 to 30% too narrow, by our tests."], "structure": {"cell": {"a": 7.644, "b": 6.61, "c": 5.173}, "sites": [["Ca", "2a", 0, 0.1512, 0], ["Ca", "4b", 0.2436, 0.3276, 0.5], ["Mo", "2a", 0, 0.8241, 0.4552], ["N", "2a", 0, 0.1041, 0.5291], ["N", "2a", 0, 0.8205, 0.1031], ["N", "4b", 0.2113, 0.6876, 0.5335]], "relaxed_in": "r²SCAN", "starting_structure": "a calculated one from the Open Quantum Materials Database"}, "values": {"static_permittivity": 10.8, "electronic_permittivity": 4.97, "ionic_permittivity": 5.88, "refractive_index": 2.23, "principal_refractive_indices": [2.202, 2.238, 2.245], "birefringence": 0.043, "reflectance_below_the_gap": 0.145, "electronic_polarisability_Å3_per_formula_unit": 17.8, "static_permittivity_tensor": [[10.4, 0, 0], [0, 9.36, 0], [0, 0, 12.8]], "electronic_permittivity_tensor": [[5.04, 0, 0], [0, 4.85, 0], [0, 0, 5.01]], "born_charges_e": [{"site": "Ca1", "mean": 2.3, "tensor": [[2.64, 0, 0], [0, 1.88, -0.03], [0, -0.55, 2.37]]}, {"site": "Ca2", "mean": 2.28, "tensor": [[2.06, -0.36, -0.03], [0.23, 2.51, -0.01], [0.45, -0.26, 2.27]]}, {"site": "Mo", "mean": 3.43, "tensor": [[3.8, 0, 0], [0, 3.07, 0], [0, 0.01, 3.41]]}, {"site": "N1", "mean": -2.52, "tensor": [[-1.66, 0, 0], [0, -3.9, -0.42], [0, -0.72, -2.01]]}, {"site": "N2", "mean": -2.42, "tensor": [[-1.69, 0, 0], [0, -1.33, 0], [0, 0.04, -4.25]]}, {"site": "N3", "mean": -2.67, "tensor": [[-3.61, 1.28, -0.51], [0.84, -2.36, 0.21], [-0.69, 0.37, -2.03]]}], "infrared_active_frequencies_cm-1": [141, 155, 158, 171, 177, 205, 220, 224, 231, 236, 245, 251, 269, 283, 301, 305, 326, 337, 347, 363, 391, 420, 424, 432, 444, 514, 524, 542, 639, 651, 699, 705, 726, 850, 852], "permittivity_that_each_adds": [0.0, 0.0, 0.03, 0.06, 0.0, 1.47, 0.13, 0.21, 0.0, 0.01, 0.04, 0.51, 0.6, 0.04, 0.39, 0.03, 0.02, 0.0, 0.02, 0.02, 0.22, 0.03, 0.01, 0.05, 0.28, 0.03, 0.0, 0.09, 0.72, 0.0, 0.41, 0.43, 0.0, 0.02, 0.0], "other_optical_frequencies_cm-1": [93, 153, 188, 206, 263, 314, 350, 441, 543, 709], "highest_polar_longitudinal_frequency_cm-1": 861}, "ground_state": {"method": "r²SCAN", "program": "dft", "energy_above_hull_meV_per_atom": 0, "magnetic_order": "none"}, "notes_on_the_results": {"notes": ["Of the 5.88 that the ions add to the mean permittivity, 1.47 comes from the vibration at 205 cm⁻¹ (kinetic energy 60% Ca, 28% Mo and 13% N), 0.72 from that at 639 cm⁻¹ (81% N and 19% Mo) and 0.60 from that at 269 cm⁻¹ (51% Ca, 28% Mo and 20% N). The polar vibrations' mean frequency, weighted by what each adds and taken over inverse squares, is 284 cm⁻¹.", "The lowest optical vibration's kinetic energy is 51% Ca, 25% Mo and 24% N, and the highest one's 98% N."]}, "run_times": {"this_property": ["r²SCAN DFPT Γ-point phonons, permittivity and Born charges with their ground state (16 atoms, 60 k-points, further k-points of its own for the field's response): 42 s on 16 vCPUs (AMD EPYC)."]}}